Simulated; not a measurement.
{"formula": "CaMn2O4", "space_group": "P2_1/m", "property": "electric field gradients and quadrupole couplings", "method": {"name": "r²SCAN+U (U = 1.7 eV on Mn)", "program": "dft", "known_error": "In our tests on 74 crystals, none a known magnet or with a U, 83 quadrupole couplings lay typically 10% from the measured ones, but small ones can be far off, and in four salts with nearly degenerate d orbitals Fe's Mössbauer splittings were mostly 1.6 to 3 times too large."}, "notes": ["The gradients are for atoms at rest. Vzz is the tensor's principal value of largest size. A coupling is the size of eQVzz/h, for the isotope's tabulated quadrupole moment Q (Stone, IAEA, INDC(NDS)-0833, 2021). A site's number counts its element's sites in the structure's order.", "The gradients are those of the magnetic state, whose order, uneven filling of the orbitals or slight distortion can give a site a gradient or an asymmetry that the structure's symmetry forbids. Where it makes a site's atoms differ, the largest is given. An NQR line leaves out the hyperfine field of that order, which would split it.", "The remaining notes are on the crystal's structure and ground state.", "In our tests on oxides, the gap in r²SCAN with a U missed measured ones by 0.5 eV on average, and was about as often too wide as too narrow.", "r²SCAN+U can choose the wrong magnetic order, or give one to a crystal that really has none."], "caution": "Some of these results are doubtful; see the notes after them.", "structure": {"cell": {"a": 5.09, "b": 11.07, "c": 6.188, "beta": 96.24}, "sites": [["Ca", "2e", 0.1324, 0.25, 0.2802], ["Ca", "2e", 0.4986, 0.25, 0.8056], ["Mn", "2a", 0, 0, 0], ["Mn", "2c", 0, 0, 0.5], ["Mn", "4f", 0.4999, 0.0139, 0.2572], ["O", "4f", 0.1729, 0.5983, 0.7259], ["O", "4f", 0.2015, 0.5909, 0.2204], ["O", "4f", 0.3089, 0.1101, 0.0375], ["O", "4f", 0.3164, 0.1014, 0.5367]], "relaxed_in": "r²SCAN+U (U = 1.7 eV on Mn)", "starting_structure": "a calculated one from the Materials Project"}, "values": {"sites": {"Ca1": {"Vzz_1e21_V_per_m2": -4.05, "asymmetry": 0.58, "isotope": "43Ca", "quadrupole_coupling_size_MHz": 4.0, "highest_NQR_line_MHz": 0.827}, "Ca2": {"Vzz_1e21_V_per_m2": -3.98, "asymmetry": 0.92, "isotope": "43Ca", "quadrupole_coupling_size_MHz": 3.92, "highest_NQR_line_MHz": 0.765}, "Mn1": {"Vzz_1e21_V_per_m2": 2.43, "asymmetry": 0.35, "Vzz_axis": "at 57° to its shortest bond (to O)", "isotope": "55Mn", "quadrupole_coupling_size_MHz": 19.4, "highest_NQR_line_MHz": 5.69}, "Mn2": {"Vzz_1e21_V_per_m2": -1.49, "asymmetry": 0.69, "Vzz_axis": "at 30° to its shortest bond (to O)", "isotope": "55Mn", "quadrupole_coupling_size_MHz": 11.9, "highest_NQR_line_MHz": 3.31}, "Mn3": {"Vzz_1e21_V_per_m2": -3.19, "asymmetry": 0.66, "Vzz_axis": "at 17° to its shortest bond (to O)", "isotope": "55Mn", "quadrupole_coupling_size_MHz": 25.4, "highest_NQR_line_MHz": 7.11}, "O1": {"Vzz_1e21_V_per_m2": -3.03, "asymmetry": 0.64, "isotope": "17O", "quadrupole_coupling_size_MHz": 1.88, "highest_NQR_line_MHz": 0.527}, "O2": {"Vzz_1e21_V_per_m2": -2.82, "asymmetry": 0.81, "isotope": "17O", "quadrupole_coupling_size_MHz": 1.75, "highest_NQR_line_MHz": 0.477}, "O3": {"Vzz_1e21_V_per_m2": -2.73, "asymmetry": 0.8, "isotope": "17O", "quadrupole_coupling_size_MHz": 1.69, "highest_NQR_line_MHz": 0.463}, "O4": {"Vzz_1e21_V_per_m2": -2.52, "asymmetry": 0.19, "isotope": "17O", "quadrupole_coupling_size_MHz": 1.56, "highest_NQR_line_MHz": 0.464}}}, "ground_state": {"method": "r²SCAN+U", "program": "dft", "energy_above_hull_meV_per_atom": 41, "magnetic_order": "antiferromagnetic"}, "notes_on_the_results": {"notes": ["By Löwdin's projections, Mn1's d orbitals hold 5.06 electrons, and dxy + dx²−y² − (dxz + dyz)/2 − dz² is +0.18, with z along the axis of Vzz; Mn2's d orbitals hold 5.07 electrons, and dxy + dx²−y² − (dxz + dyz)/2 − dz² is +0.20, with z along the axis of Vzz; Mn3's d orbitals hold 5.09 electrons, and dxy + dx²−y² − (dxz + dyz)/2 − dz² is +0.17, with z along the axis of Vzz. These counts move charge from anions to cations, so they compare only between sites with like neighbours, and to about 0.03 electron. A positive imbalance makes Vzz more positive, but uneven p orbitals, which aren't counted, often outweigh it.", "Where the asymmetry is near 1, Vzz's sign and axis say little.", "The remaining notes are on the crystal's structure and ground state.", "The crystal's relaxation began in space group P-1 with 28 atoms in the primitive cell, and ended within 0.03 Å of the higher symmetry of space group P2_1/m.", "The crystal lies 41 meV per atom above another structure of this formula, a measured one (COD 9012372) in space group Pbcm.", "The electrons with a U may settle in several states, and this is the lowest that a search found in this cell."]}, "run_times": {"this_property": ["r²SCAN+U single point with electric field gradients (56 atoms, 60 k-points, spin-polarised): 2.1 min on 16 vCPUs (AMD EPYC).", "r²SCAN+U single point (56 atoms, 60 k-points, spin-polarised): 1.8 min on 16 vCPUs (AMD EPYC).", "Together these used 62 vCPU-minutes."]}}